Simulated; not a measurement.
{"formula": "La2Ni5Zn5", "space_group": "Pmmm", "property": "plasma frequency and Fermi velocity", "method": {"name": "r²SCAN", "program": "The DFT code and BoltzTraP2 26.3.1", "known_error": "In our tests on 28 metals, its plasma frequencies missed the measured ones by 13% in the median and were mostly too high, most of all in the magnets Fe and FeSn, at 1.7 and 2.6 times the measured."}, "notes": ["BoltzTraP2 interpolated the bands from 3315 irreducible k-points. The sums over the Fermi surface are at 300 K, without spin–orbit coupling. The plasma frequency is Drude's, unscreened. All electrons are taken to have one mean free path λ, which isn't calculated. Correlations that make electrons heavier are left out."], "values": {"plasma_frequency_eV": 4.28, "rms_fermi_velocity_1e5_m_per_s": 4.35, "resistivity_times_mean_free_path_1e-16_ohm_m2": 12.3, "lowest_plasma_frequency_eV": 3.13, "highest_plasma_frequency_eV": 5.82, "resistivity_times_mean_free_path_along_best_axis_1e-16_ohm_m2": 7.36, "resistivity_times_mean_free_path_along_worst_axis_1e-16_ohm_m2": 19.7}, "structure": {"cell": {"a": 3.923, "b": 5.261, "c": 9.109}, "sites": [["La", "1a", 0, 0, 0], ["La", "1g", 0, 0.5, 0.5], ["Ni", "1d", 0.5, 0, 0.5], ["Ni", "4v", 0.5, 0.2469, 0.2515], ["Zn", "1f", 0.5, 0.5, 0], ["Zn", "2q", 0, 0, 0.3336], ["Zn", "2r", 0, 0.5, 0.1755]], "relaxed_in": "r²SCAN", "starting_structure": "a calculated one from the Alexandria database"}, "ground_state": {"method": "r²SCAN", "program": "dft", "energy_above_hull_meV_per_atom": 51, "magnetic_order": "none"}, "notes_on_the_results": {"notes": ["The plasma frequency is 5.82 eV along a, 3.37 along c and 3.13 along b, with a root mean square of 4.28. On their own k-mesh, these sums have 0.58 states per eV and atom at the Fermi level.", "The resistivity times λ is 7.36 × 10⁻¹⁶ Ω m² along a, 17.7 along c and 19.7 along b, with a harmonic mean of 12.3.", "The remaining notes are on the crystal's structure and ground state.", "Another structure of this formula, one from OQMD in space group Pmmm too but with its atoms arranged differently, lies 20 meV per atom below the crystal."]}, "run_times": {"this_property": ["r²SCAN single point with band energies, 12 runs (12 atoms, 252 k-points): from 7 s (bands at 80 k-points) to 60 s (bands at 1,105 k-points) on 16 vCPUs, summing to 5.0 min.", "BoltzTraP2, band interpolation and Boltzmann transport, 4 runs (12 atoms, 9 bands): from 3 s (80 irreducible k-points) to 10 s (1,260 irreducible k-points) on 4 vCPUs (AMD EPYC), summing to 20 s.", "BoltzTraP2, band interpolation and Boltzmann transport (12 atoms, 9 bands, 3,315 irreducible k-points): 34 s on 32 vCPUs (Intel Xeon).", "Together these used 1.7 vCPU-hours."]}}